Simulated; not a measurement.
{"formula": "PdAu2F8", "space_group": "P2_1/c", "property": "infrared spectrum", "method": {"name": "r²SCAN, from the harmonic vibrations at Γ and the Born charges, with those charges from Berry phases, and with the electronic permittivity in HSE06", "program": "dft", "known_error": "In our tests of r²SCAN on 200 measured infrared and Raman lines of 41 crystals, half of the frequencies were within 1.6% and nine in ten within 7%, soft ones worst, but no intensity was compared with a measurement; none of those tests was on a magnet."}, "notes": ["In our tests HSE06's electronic permittivity was 5% below the measured one in MnO, and 7 to 25% below PBEsol+U's in four oxides.", "By symmetry, the optical modes are 15Ag + 15Bg, seen in Raman spectra alone; and 17Au + 16Bu, seen in infrared spectra alone.", "Only a few kinds of bond are examined in naming a mode's motion, so it may also stretch others.", "The lines are at their harmonic, transverse frequencies. Stability away from Γ wasn't calculated. Intensities are areas, averaged over directions and for a mole of the formula as it's written. A relative one has the largest as 100, and is null where symmetry forbids the line. Brackets give the direction of the field that is absorbed. Only the main shares of the kinetic energy are given.", "The values leave out spin–orbit coupling.", "The remaining notes are on the crystal's structure and ground state.", "r²SCAN can choose the wrong magnetic order, or give one to a crystal that really has none."], "caution": "The crystal's structure or ground state is in some doubt; see the notes after the results.", "values": {"infrared_active_lines": 33, "strongest_line_cm-1": 554, "its_intensity_km_per_mol": 450, "total_intensity_km_per_mol": 2000, "highest_polar_longitudinal_frequency_cm-1": 638, "lines": [{"frequency_cm-1": 30, "symmetry": "Ag", "relative_intensity": null, "raman_active": true, "kinetic_energy": "Au 72%, F 28%", "motion": "shifts AuF₄ groups"}, {"frequency_cm-1": 47, "symmetry": "Au (∥ b)", "relative_intensity": 0, "raman_active": false, "kinetic_energy": "F 39%, Au 36%, Pd 25%"}, {"frequency_cm-1": 53, "symmetry": "Au (∥ b)", "relative_intensity": 0, "raman_active": false, "kinetic_energy": "Au 48%, Pd 28%, F 24%", "motion": "shifts AuF₄ groups"}, {"frequency_cm-1": 56, "symmetry": "Ag", "relative_intensity": null, "raman_active": true, "kinetic_energy": "Au 71%, F 29%", "motion": "shifts AuF₄ groups"}, {"frequency_cm-1": 61, "symmetry": "Bg", "relative_intensity": null, "raman_active": true, "kinetic_energy": "Au 62%, F 38%", "motion": "shifts AuF₄ groups"}, {"frequency_cm-1": 66, "symmetry": "Bg", "relative_intensity": null, "raman_active": true, "kinetic_energy": "Au 71%, F 29%", "motion": "shifts AuF₄ groups"}, {"frequency_cm-1": 68, "symmetry": "Ag", "relative_intensity": null, "raman_active": true, "kinetic_energy": "Au 61%, F 39%", "motion": "shifts AuF₄ groups"}, {"frequency_cm-1": 77, "symmetry": "Bu (⊥ b)", "relative_intensity": 0, "raman_active": false, "kinetic_energy": "Au 62%, F 21%, Pd 17%", "motion": "shifts AuF₄ groups"}, {"frequency_cm-1": 89, "symmetry": "Au (∥ b)", "relative_intensity": 0, "raman_active": false, "kinetic_energy": "Au 41%, F 30%, Pd 29%"}, {"frequency_cm-1": 90, "symmetry": "Bg", "relative_intensity": null, "raman_active": true, "kinetic_energy": "Au 77%, F 23%", "motion": "shifts AuF₄ groups"}, {"frequency_cm-1": 102, "symmetry": "Au (∥ b)", "relative_intensity": 0, "raman_active": false, "kinetic_energy": "F 63%, Pd 24%", "motion": "turns AuF₄ groups"}, {"frequency_cm-1": 106, "symmetry": "Bu (⊥ b)", "relative_intensity": 1, "raman_active": false, "kinetic_energy": "F 57%, Pd 28%"}, {"frequency_cm-1": 116, "symmetry": "Au (∥ b)", "relative_intensity": 2, "raman_active": false, "kinetic_energy": "F 57%, Pd 24%, Au 20%"}, {"frequency_cm-1": 121, "symmetry": "Bu (⊥ b)", "relative_intensity": 1, "raman_active": false, "kinetic_energy": "F 58%, Pd 37%", "motion": "turns AuF₄ groups"}, {"frequency_cm-1": 129, "symmetry": "Bg", "relative_intensity": null, "raman_active": true, "kinetic_energy": "F 91%", "motion": "turns AuF₄ groups"}, {"frequency_cm-1": 131, "symmetry": "Ag", "relative_intensity": null, "raman_active": true, "kinetic_energy": "F 89%", "motion": "turns AuF₄ groups"}, {"frequency_cm-1": 141, "symmetry": "Bu (⊥ b)", "relative_intensity": 3, "raman_active": false, "kinetic_energy": "Pd 48%, F 42%"}, {"frequency_cm-1": 148, "symmetry": "Bg", "relative_intensity": null, "raman_active": true, "kinetic_energy": "F 81%, Au 19%", "motion": "turns AuF₄ groups"}, {"frequency_cm-1": 155, "symmetry": "Bu (⊥ b)", "relative_intensity": 0, "raman_active": false, "kinetic_energy": "F 53%, Pd 41%"}, {"frequency_cm-1": 161, "symmetry": "Ag", "relative_intensity": null, "raman_active": true, "kinetic_energy": "F 90%", "motion": "turns AuF₄ groups"}, {"frequency_cm-1": 165, "symmetry": "Au (∥ b)", "relative_intensity": 0, "raman_active": false, "kinetic_energy": "F 54%, Pd 43%"}, {"frequency_cm-1": 177, "symmetry": "Ag", "relative_intensity": null, "raman_active": true, "kinetic_energy": "F 84%, Au 16%", "motion": "turns AuF₄ groups"}, {"frequency_cm-1": 181, "symmetry": "Bu (⊥ b)", "relative_intensity": 3, "raman_active": false, "kinetic_energy": "F 56%, Pd 25%, Au 18%"}, {"frequency_cm-1": 184, "symmetry": "Au (∥ b)", "relative_intensity": 3, "raman_active": false, "kinetic_energy": "F 50%, Pd 33%, Au 16%"}, {"frequency_cm-1": 186, "symmetry": "Bg", "relative_intensity": null, "raman_active": true, "kinetic_energy": "F 95%", "motion": "turns AuF₄ groups"}, {"frequency_cm-1": 197, "symmetry": "Bu (⊥ b)", "relative_intensity": 4, "raman_active": false, "kinetic_energy": "F 70%, Au 15%"}, {"frequency_cm-1": 201, "symmetry": "Bg", "relative_intensity": null, "raman_active": true, "kinetic_energy": "F 97%", "motion": "bends AuF₄ groups"}, {"frequency_cm-1": 211, "symmetry": "Au (∥ b)", "relative_intensity": 3, "raman_active": false, "kinetic_energy": "F 92%", "motion": "bends AuF₄ groups"}, {"frequency_cm-1": 217, "symmetry": "Ag", "relative_intensity": null, "raman_active": true, "kinetic_energy": "F 97%", "motion": "bends AuF₄ groups"}, {"frequency_cm-1": 221, "symmetry": "Bu (⊥ b)", "relative_intensity": 2, "raman_active": false, "kinetic_energy": "F 94%", "motion": "bends AuF₄ groups"}, {"frequency_cm-1": 221, "symmetry": "Au (∥ b)", "relative_intensity": 3, "raman_active": false, "kinetic_energy": "F 70%, Pd 23%"}, {"frequency_cm-1": 228, "symmetry": "Bg", "relative_intensity": null, "raman_active": true, "kinetic_energy": "F 92%", "motion": "bends AuF₄ groups"}, {"frequency_cm-1": 235, "symmetry": "Bu (⊥ b)", "relative_intensity": 2, "raman_active": false, "kinetic_energy": "F 92%", "motion": "bends AuF₄ groups"}, {"frequency_cm-1": 235, "symmetry": "Ag", "relative_intensity": null, "raman_active": true, "kinetic_energy": "F 89%", "motion": "bends AuF₄ groups"}, {"frequency_cm-1": 237, "symmetry": "Au (∥ b)", "relative_intensity": 0, "raman_active": false, "kinetic_energy": "F 82%", "motion": "bends AuF₄ groups"}, {"frequency_cm-1": 277, "symmetry": "Ag", "relative_intensity": null, "raman_active": true, "kinetic_energy": "F 94%", "motion": "bends AuF₄ groups"}, {"frequency_cm-1": 288, "symmetry": "Ag", "relative_intensity": null, "raman_active": true, "kinetic_energy": "F 98%", "motion": "bends AuF₄ groups"}, {"frequency_cm-1": 288, "symmetry": "Bg", "relative_intensity": null, "raman_active": true, "kinetic_energy": "F 96%", "motion": "bends AuF₄ groups"}, {"frequency_cm-1": 303, "symmetry": "Bg", "relative_intensity": null, "raman_active": true, "kinetic_energy": "F 96%", "motion": "bends AuF₄ groups"}, {"frequency_cm-1": 313, "symmetry": "Bg", "relative_intensity": null, "raman_active": true, "kinetic_energy": "F 94%", "motion": "bends AuF₄ groups"}, {"frequency_cm-1": 315, "symmetry": "Bu (⊥ b)", "relative_intensity": 22, "raman_active": false, "kinetic_energy": "F 73%, Pd 23%", "motion": "stretches Pd–F"}, {"frequency_cm-1": 315, "symmetry": "Au (∥ b)", "relative_intensity": 7, "raman_active": false, "kinetic_energy": "F 87%", "motion": "bends AuF₄ groups"}, {"frequency_cm-1": 316, "symmetry": "Ag", "relative_intensity": null, "raman_active": true, "kinetic_energy": "F 95%", "motion": "bends AuF₄ groups"}, {"frequency_cm-1": 318, "symmetry": "Bu (⊥ b)", "relative_intensity": 6, "raman_active": false, "kinetic_energy": "F 84%", "motion": "bends AuF₄ groups"}, {"frequency_cm-1": 326, "symmetry": "Au (∥ b)", "relative_intensity": 2, "raman_active": false, "kinetic_energy": "F 83%, Pd 15%", "motion": "bends AuF₄ groups"}, {"frequency_cm-1": 333, "symmetry": "Bu (⊥ b)", "relative_intensity": 12, "raman_active": false, "kinetic_energy": "F 84%", "motion": "bends AuF₄ groups"}, {"frequency_cm-1": 335, "symmetry": "Au (∥ b)", "relative_intensity": 1, "raman_active": false, "kinetic_energy": "F 78%, Pd 17%", "motion": "bends AuF₄ groups"}, {"frequency_cm-1": 516, "symmetry": "Ag", "relative_intensity": null, "raman_active": true, "kinetic_energy": "F 99%", "motion": "stretches Au–F antisymmetrically"}, {"frequency_cm-1": 521, "symmetry": "Au (∥ b)", "relative_intensity": 11, "raman_active": false, "kinetic_energy": "F 99%", "motion": "stretches Au–F antisymmetrically"}, {"frequency_cm-1": 522, "symmetry": "Bg", "relative_intensity": null, "raman_active": true, "kinetic_energy": "F 100%", "motion": "stretches Au–F"}, {"frequency_cm-1": 525, "symmetry": "Bu (⊥ b)", "relative_intensity": 17, "raman_active": false, "kinetic_energy": "F 99%", "motion": "stretches Au–F"}, {"frequency_cm-1": 541, "symmetry": "Bg", "relative_intensity": null, "raman_active": true, "kinetic_energy": "F 93%", "motion": "stretches Au–F"}, {"frequency_cm-1": 544, "symmetry": "Bu (⊥ b)", "relative_intensity": 54, "raman_active": false, "kinetic_energy": "F 94%", "motion": "stretches Au–F"}, {"frequency_cm-1": 545, "symmetry": "Ag", "relative_intensity": null, "raman_active": true, "kinetic_energy": "F 99%", "motion": "stretches Au–F"}, {"frequency_cm-1": 547, "symmetry": "Au (∥ b)", "relative_intensity": 49, "raman_active": false, "kinetic_energy": "F 94%", "motion": "stretches Au–F"}, {"frequency_cm-1": 553, "symmetry": "Ag", "relative_intensity": null, "raman_active": true, "kinetic_energy": "F 85%", "motion": "stretches Au–F antisymmetrically"}, {"frequency_cm-1": 554, "symmetry": "Au (∥ b)", "relative_intensity": 100, "raman_active": false, "kinetic_energy": "F 85%", "motion": "stretches Au–F antisymmetrically"}, {"frequency_cm-1": 557, "symmetry": "Bu (⊥ b)", "relative_intensity": 43, "raman_active": false, "kinetic_energy": "F 89%", "motion": "stretches Au–F"}, {"frequency_cm-1": 574, "symmetry": "Bg", "relative_intensity": null, "raman_active": true, "kinetic_energy": "F 89%", "motion": "stretches Au–F antisymmetrically"}, {"frequency_cm-1": 594, "symmetry": "Ag", "relative_intensity": null, "raman_active": true, "kinetic_energy": "F 86%", "motion": "stretches Au–F antisymmetrically"}, {"frequency_cm-1": 595, "symmetry": "Bu (⊥ b)", "relative_intensity": 73, "raman_active": false, "kinetic_energy": "F 86%", "motion": "stretches Au–F antisymmetrically"}, {"frequency_cm-1": 596, "symmetry": "Au (∥ b)", "relative_intensity": 20, "raman_active": false, "kinetic_energy": "F 88%", "motion": "stretches Au–F"}, {"frequency_cm-1": 617, "symmetry": "Bg", "relative_intensity": null, "raman_active": true, "kinetic_energy": "F 86%", "motion": "stretches Au–F antisymmetrically"}]}, "structure": {"cell": {"a": 5.193, "b": 10.935, "c": 7.656, "beta": 133.37}, "sites": [["Pd", "2a", 0, 0, 0], ["Au", "4e", 0.2522, 0.186, 0.5172], ["F", "4e", 0.0662, 0.6027, 0.2943], ["F", "4e", 0.0681, 0.1553, 0.857], ["F", "4e", 0.4424, 0.0284, 0.6785], ["F", "4e", 0.455, 0.7293, 0.182]], "relaxed_in": "r²SCAN", "starting_structure": "a measured one from the Crystallography Open Database"}, "ground_state": {"method": "r²SCAN", "program": "dft", "energy_above_hull_meV_per_atom": 0, "magnetic_order": "antiferromagnetic"}, "notes_on_the_results": {"notes": ["The Born charges, as means over directions and each element's atoms, are 2.44 for Pd, 2.43 for Au and −0.91 for F. A line's dipole needn't follow from the mean Born charges, since their principal values run from 1.98 to 2.99 for Pd, from 1.10 to 3.20 for Au and from −1.97 to −0.26 for F.", "The remaining notes are on the crystal's structure and ground state.", "Without a U, the gap in r²SCAN of a compound with moments on an open d shell can be several times too narrow."]}, "run_times": {"this_property": ["r²SCAN finite-difference Γ-point phonons with their ground state (22 atoms, 48 k-points, spin-polarised): 29 min on 16 vCPUs (AMD EPYC).", "r²SCAN single point with Berry-phase polarisation, 34 runs (22 atoms, 108 k-points, spin-polarised): 2.4 to 4.2 min each on 16 vCPUs (AMD EPYC), summing to 1.8 h.", "HSE06 single point (22 atoms, 16 k-points, spin-polarised): 55 s on 16 vCPUs (AMD EPYC).", "HSE06 DFPT permittivity and Born charges with their ground state (22 atoms, 16 k-points, spin-polarised): 16 min on 32 vCPUs (AMD EPYC).", "Together these used 46 vCPU-hours."]}}